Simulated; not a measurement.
{"formula": "FeS2", "space_group": "Pa-3", "property": "the elastic constants, and the bulk, shear and Young's moduli", "method": {"name": "small strains, starting from the crystal as relaxed in BEEF-vdW", "program": "VASP 6.6.1", "run_in": "BEEF-vdW", "as_run": ["VASP strained the relaxed crystal, in BEEF-vdW."], "in_general": "The cell is strained slightly along each independent direction, its atoms are relaxed, and the elastic constants are read from the stresses, in the ground state's own method and magnetic order. The moduli are Hill's means for a dense polycrystal at 0 K. They say how a perfect crystal gives at first, and nothing of when it yields or breaks. Our DFT code, VASP or ABINIT gives the forces and stresses, and our own scripts fit the constants to them. Outside our DFT code they also relax the atoms, and they correct VASP's stress for its cutoff."}, "notes": ["VASP strained the relaxed crystal, in BEEF-vdW."], "structure": {"cell": {"a": 5.439}, "sites": [["Fe", "4a", 0, 0, 0], ["S", "8c", 0.3841, 0.3841, 0.3841]], "relaxed_in": "BEEF-vdW", "starting_structure": "a measured one from the Crystallography Open Database"}, "values": {"bulk_modulus_in_GPa": 141, "shear_modulus_in_GPa": 128, "Young's_modulus_in_GPa": 295}, "notes_on_the_results": {"notes": ["Elastic constants in GPa (atoms relaxed under strains of about 1%): C₁₁ = 367, C₁₂ = 27.8, C₄₄ = 106.", "A polycrystal, by Hill's mean: bulk modulus 141 GPa, shear modulus 128 GPa, Young's modulus 295 GPa, Poisson's ratio 0.15."]}, "run_times": {"this_calculation": ["The learned potential PET-OMat, finite-difference Hessian to precondition DFT's relaxation, 2 runs (12 atoms): 9 s each on 4 vCPUs (Intel Xeon).", "VASP, BEEF-vdW relaxation in a fixed cell for the elastic constants, 2 runs (12 atoms, 432 k-points, 3 steps): 9.8 to 9.9 min each on 16 vCPUs.", "Together these used 5.3 vCPU-hours."]}}